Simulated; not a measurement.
{"formula": "Fr2AmO3", "space_group": "Cmc2_1", "property": "band gap", "method": {"name": "HSE06, without phonons or spin–orbit coupling", "program": "our DFT code", "known_error": "We have no test on such magnets, and in our tests on four magnetic dioxides of actinides HSE06 missed the measured gap by 0.3 eV on average."}, "notes": ["With americium this gap may depend on the code: in our one test, of its diiodide, VASP's was 0.4 eV narrower than our DFT code's.", "Spin–orbit coupling, which is left out, splits the 5f bands of americium, and may change this gap markedly.", "HSE06 with spin–orbit coupling isn't set up here for magnets.", "Coordinates of k are in the reciprocal axes of the conventional cell.", "The remaining notes are on the crystal's structure and ground state.", "Nearly all the compounds of Am and Fr from which the hull is built are copies of like elements' compounds, so a missing competing phase is likelier than usual.", "A partly filled 5f shell has several states in r²SCAN, and a calculation can end in one that is up to 0.1 eV per atom above the lowest, with another gap and another ranking of the magnetic orders. In our tests against measurement, r²SCAN bound trivalent americium too weakly, by about 0.8 eV for each Am atom, and tetravalent by 0.4. So it can make americium divalent where it really isn't.", "The ground state's moments on americium are the spins alone, without the orbital moments that spin–orbit coupling brings. In trivalent americium, the usual kind, the orbital moment cancels the spin, so americium may really have no moment.", "r²SCAN puts the filled 5f levels of americium too high and the empty ones too low, so the real gap may be much wider than r²SCAN's, as it was by 1.5 to 2 eV in our tests of three dioxides.", "The ground state's two gaps alone don't show whether spin–orbit coupling has inverted the bands.", "r²SCAN can choose the wrong magnetic order, or give one to a crystal that really has none."], "caution": "The crystal's structure or ground state is in some doubt; see the notes after the results.", "values": {"band_gap_eV": 2.05, "gap_type": "direct", "valence_top_at": "zone-boundary point k = (1, 0, 0)", "conduction_bottom_at": "zone-boundary point k = (1, 0, 0)", "least_direct_gap_eV": 2.05, "band_gap_with_spin_orbit_eV": null}, "structure": {"cell": {"a": 11.812, "b": 7.652, "c": 6.603}, "sites": [["Fr", "8b", 0.1644, 0.1361, 0], ["Am", "4a", 0, 0.4314, 0.4582], ["O", "4a", 0, 0.1679, 0.4013], ["O", "8b", 0.1166, 0.4835, 0.7161]], "relaxed_in": "r²SCAN", "starting_structure": "a guess, made by putting other elements into another crystal's structure, with its cell estimated from like compounds, by learned potentials and a fit to DFT's volumes"}, "ground_state": {"method": "r²SCAN", "program": "our DFT code", "energy_above_hull_meV_per_atom": 0, "band_gap_eV": 0.49, "band_gap_with_spin_orbit_eV": 0.31, "magnetic_order": "ferromagnetic", "kind_of_order_is_decided_in_this_method": false}, "notes_on_the_results": {"notes": ["Both edges belong to the majority spin.", "The remaining notes are on the crystal's structure and ground state.", "The magnetic order is undecided, since the lowest states are too close to rank with confidence."]}, "run_times": {"this_property": ["Our DFT code, HSE06 single point with band energies, 2 runs (12 atoms, 36 k-points, bands at 4 k-points, spin-polarised): 7.9 to 8.4 min each on 32 vCPUs (Intel Xeon).", "Our DFT code, PBEsol+U single point, 2 runs (12 atoms, 8 k-points, spin-polarised): 18 s each on 4 vCPUs (Intel Xeon).", "Our DFT code, PBEsol+U search for the lowest filling of the orbitals (12 atoms, 8 k-points, spin-polarised, light settings): 63 s on 4 vCPUs (Intel Xeon).", "Together these used 8.8 vCPU-hours."]}}